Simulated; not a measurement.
{"formula": "LiAsSe2", "space_group": "Cc", "property": "Seebeck coefficient against doping and temperature", "of": {"carriers": "holes"}, "method": {"name": "Boltzmann equation at a constant relaxation time, on r²SCAN's bands with spin–orbit coupling", "program": "The DFT code and BoltzTraP2 26.3.1", "known_error": "In our tests on 18 doped crystals with gaps under 1 eV in r²SCAN, it missed 76 measured coefficients by 24 μV/K in the median, and nine in ten by under 100."}, "notes": ["BoltzTraP2 interpolated the bands from 592 k-points that symmetry leaves distinct, and misses further points near the edges by about 1 meV.", "Each mass is that of one parabolic band with as many holes and the same conductivity or Seebeck coefficient. Those are of the holes alone, and count the undoped crystal's own among them.", "The values without an axis are for grains of all orientations side by side. In so low a symmetry the axes are the conductivity's principal ones, which are found anew at each doping and temperature.", "While one sign of carrier conducts, the coefficient depends on how the relaxation time changes with energy, and not on its length. The second set of values has scattering in proportion to the density of states, which in doped crystals missed measurements by more, nearly always falling short, and sometimes had the wrong sign.", "Doping only moves the Fermi level in the static crystal's bands, which is crude at 10²¹ per cm³. Phonon drag and polarons are left out, and whether the crystal can be so doped or so heated isn't calculated."], "caution": "Some of these results are doubtful; see the notes after them.", "structure": {"cell": {"a": 12.48, "b": 5.612, "c": 5.637, "beta": 112.72}, "sites": [["Li", "4a", 0, 0.2323, 0], ["As", "4a", 0.2155, 0.283, 0.6711], ["Se", "4a", 0.0136, 0.2634, 0.5193], ["Se", "4a", 0.2574, 0.2869, 0.2768]], "relaxed_in": "r²SCAN", "starting_structure": "a measured one from the Crystallography Open Database"}, "values": {"net_doping_per_cm3": [1e+18, 1e+19, 1e+20, 1e+21], "seebeck_coefficient_microvolt_per_K": {"300 K": [572, 376, 194, 71], "600 K": [682, 488, 295, 132], "900 K": [-71, 510, 355, 175]}, "seebeck_coefficient_with_scattering_by_density_of_states_microvolt_per_K": {"300 K": [481, 287, 121, 9], "600 K": [588, 399, 209, 54], "900 K": [-418, 342, 271, 101]}, "seebeck_coefficient_by_axis_microvolt_per_K": {"best conducting": {"300 K": [579, 383, 200, 76], "600 K": [688, 496, 302, 136], "900 K": [-211, 492, 359, 176]}, "second": {"300 K": [567, 371, 192, 67], "600 K": [682, 485, 293, 132], "900 K": [214, 535, 357, 179]}, "third": {"300 K": [561, 364, 178, 61], "600 K": [666, 469, 276, 119], "900 K": [475, 527, 339, 161]}}, "conductivity_over_relaxation_time_1e18_per_ohm_m_s": {"300 K": [0.034, 0.34, 3.2, 23], "600 K": [0.025, 0.25, 2.5, 19], "900 K": [0.069, 0.2, 1.9, 16]}, "conductivity_over_relaxation_time_by_axis_1e18_per_ohm_m_s": {"best conducting": {"300 K": [0.052, 0.52, 4.9, 38], "600 K": [0.041, 0.41, 4.0, 33], "900 K": [0.15, 0.34, 3.2, 28]}, "second": {"300 K": [0.032, 0.32, 3.0, 20], "600 K": [0.023, 0.23, 2.2, 17], "900 K": [0.043, 0.18, 1.8, 15]}, "third": {"300 K": [0.019, 0.18, 1.7, 9.2], "600 K": [0.012, 0.12, 1.1, 8.0], "900 K": [0.016, 0.086, 0.82, 6.6]}}, "undoped_seebeck_coefficient_microvolt_per_K": {"600 K": -413, "900 K": -335}, "undoped_seebeck_coefficient_with_scattering_by_density_of_states_microvolt_per_K": {"600 K": -668, "900 K": -512}, "undoped_seebeck_coefficient_by_axis_microvolt_per_K": {"best conducting": {"600 K": -562, "900 K": -423}, "second": {"600 K": -22, "900 K": -100}, "third": {"600 K": 414, "900 K": 268}}, "undoped_conductivity_over_relaxation_time_1e18_per_ohm_m_s": {"600 K": 0.0025, "900 K": 0.083}, "undoped_conductivity_over_relaxation_time_by_axis_1e18_per_ohm_m_s": {"best conducting": {"600 K": 0.0058, "900 K": 0.2}, "second": {"600 K": 0.0013, "900 K": 0.042}, "third": {"600 K": 0.00045, "900 K": 0.012}}, "undoped_carriers_of_each_sign_per_cm3": {"600 K": 2.5e+16, "900 K": 9.3e+17}, "fermi_level_below_the_valence_band_top_eV": {"300 K": [-0.1, -0.04, 0.03, 0.15], "600 K": [-0.28, -0.16, -0.03, 0.12], "900 K": [-0.45, -0.31, -0.12, 0.08]}, "conductivity_mass_in_electron_masses": {"300 K": [0.82, 0.83, 0.88, 1.2], "600 K": [1.1, 1.1, 1.1, 1.5], "900 K": [1.4, 1.4, 1.5, 1.7]}, "seebeck_mass_in_electron_masses": {"300 K": [1.8, 1.9, 2.0, 2.5], "600 K": [2.2, 2.2, 2.3, 2.6], "900 K": [2.4, 2.4, 2.5, 2.6]}, "highest_power_factor_over_relaxation_time_1e10_W_per_m_K2_s": {"300 K": 13, "600 K": 34, "900 K": 50}, "doping_at_that_power_factor_per_cm3": {"300 K": 2e+20, "600 K": 8e+20, "900 K": 1e+21}, "seebeck_coefficient_at_that_power_factor_microvolt_per_K": {"300 K": 135, "600 K": 146, "900 K": 175}, "gap_of_these_bands_eV": 0.88}, "ground_state": {"method": "r²SCAN", "program": "dft", "energy_above_hull_meV_per_atom": 0, "magnetic_order": "none"}, "notes_on_the_results": {"notes": ["The undoped crystal's own electrons and holes change the coefficient by 10 μV/K or more up to 10¹⁹ per cm³ at 900 K, and the second set's often at heavier doping and lower temperature too. Those values, of which some even have their sign reversed, hang on the gap, and on giving electrons and holes the same relaxation time. r²SCAN usually makes a gap too narrow. HSE06 gives these bands a gap of 1.21 eV.", "The bands have a gap of 0.88 eV, against a gap of 0.92 eV without spin–orbit coupling.", "Within 0.3 eV of their top, the valence bands have maxima at a point near k = (0.4, 0.54, −0.38) (4 valleys, in one spin–orbit branch), at a point near k = (0.38, 0.54, −0.39) (4 valleys, in one spin–orbit branch, 0.02 eV lower), at a point near k = (0.06, 0.53, −0.01) (2 valleys, in one spin–orbit branch, 0.10 eV lower), at a point near k = (0, 0.5, 0) (2 valleys, in one spin–orbit branch, 0.14 eV lower) and further off at other points. Here k is in the reciprocal axes of the conventional cell. Valleys with a barrier of under 15 meV between them count as one. Where the coupling parts the spins, a valley that is named for a point may lie beside it.", "The undoped values hang on the gap, and the coefficient above all on the assumption that electrons and holes have the same relaxation time. At 600 K they hold only for a perfect crystal, since a real one's defects can outnumber so few carriers. At 300 K the gap is too wide for the sums to give them.", "The highest power factor is sought among the dopings of 10¹⁷ to 10²¹ per cm³ that give the coefficient the carriers' own sign, and leave the Fermi level within 0.5 eV of the gap. At 900 K it is still rising at one of those limits.", "The remaining notes are on the crystal's structure and ground state.", "Learned potentials relaxed some other structures of this formula and put them higher, and DFT didn't calculate them, so one may still be lower.", "At its size, the gap in r²SCAN is typically 20 to 40% too narrow, by our tests, and can be under half the real one."]}, "run_times": {"this_property": ["r²SCAN+SOC single point with band energies, 3 runs (8 atoms, 48 k-points): from 25 s (bands at 72 k-points) to 70 s (bands at 294 k-points) on 16 vCPUs (AMD EPYC), summing to 2.5 min.", "BoltzTraP2, band interpolation and Boltzmann transport (8 atoms, 18 bands, 592 irreducible k-points): 14 s on 4 vCPUs (AMD EPYC).", "BoltzTraP2, band interpolation and search for valleys (8 atoms, 18 bands, 592 irreducible k-points): 7 s on 4 vCPUs (AMD EPYC).", "Together these used 41 vCPU-minutes."]}}